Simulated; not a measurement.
{"subject": "A step of wet etching: the Si–Si bond of Si(OH)₃–SiH₃, attacked in water by HF with HCl, with 3 further water molecules", "context": "The cluster is a free molecule that stands for one site of silicon, with no lattice to hold it. The etchant is met in HF–HCl cleans. Clusters and etchants are crossed systematically, so this needn't be a workable etch, and one step's rate isn't a film's etch rate.", "cluster_smiles": "O[Si:1](O)(O)[SiH3:2]", "etchant_smiles": "[FH:3].Cl", "numbered_atoms": "1 is the centre, 2 leaves it, and 3 or an atom like it attacks. Protons on N, O, S and halogens are free to move, so the names are of the starting forms.", "total_charge": 0, "method": {"search": "A learned potential (OrbMol-v2), with a correction for the solvent that we fitted to DFT, searched at random for the complexes, intermediates and saddles, with protons passing directly or by way of the other molecules. It kept only paths on which the named etchant breaks the named bond, though a water may bind the centre too, and which leave the cluster's other bonds whole. So an attack by another of the molecules, on another bond or on a capping group may be faster. Most of that search ran on a quicker network that we taught to copy the potential, which then refined the lowest. All structures are closed shells, so no path by way of radicals, or of the solid's own electrons and holes, was searched.", "structures_and_vibrations": "B3LYP-D4 in PySCF, in a C-PCM continuum of water with SMD's radii (but at least 2 Å for metals), then converged the lowest candidates, followed each saddle downhill to both its ends by relaxations in short steps, and gave the vibrations, by differences of its forces. Its basis is def2-SVP on H to F, and def2-TZVP on heavier atoms without the main groups' f functions, with diffuse functions on N, chalcogens and halogens. Every structure, vibration and energy here is from DFT or beyond. ", "energies": "Final energies are single points by PySCF, in the def2-TZVPD basis with density fitting, in SMD's continuum of water at 25 °C, with SMD18's radii for Br and I and at least 2 Å for each metal. Elements past Kr have def2's scalar-relativistic core potentials, and there is no other relativity, no spin–orbit coupling and no counterpoise correction. The second continuum is C-PCM, with 1.2 times the van der Waals radii (1.32 Å for H, and at least 2.4 Å for metals) and no surface tensions. The values in a vacuum are on the same structures. There most ions with two or more negative charges don't bind their last electrons, which only the basis holds in. CCSD(T) is a composite estimate of its basis limit in a vacuum, with ωB97M-V's solvation energy added: Hartree–Fock in quadruple zeta, MP2's correlation extrapolated from triple and quadruple zeta (both by PySCF), and Psi4's DLPNO-CCSD(T) less its local MP2 in triple zeta, with its normal cut-offs, but for a tight one on pairs and looser ones on triples. The bases are jun-cc-pV(n+d)Z for H, B to F and Al to Cl, cc-pwCVnZ for the d block, and aug-cc-pwCVnZ less its highest diffuse shell for the heavier p block, with core potentials from Cu on. The d block's outer cores and the heavier p block's d shells are correlated, and other cores are frozen. On 14 small reactions of ours, the local approximation was 0.014 eV (0.6% of their mean size) from canonical CCSD(T) on average, and at most 0.04 eV (3%), and bound every complex a little too weakly.", "charges_and_bond_orders": "Charges, Wiberg's bond orders (both in intrinsic atomic orbitals) and frontier levels are ωB97M-V's in SMD. Atoms are numbered by their lines in that point's own structure, and angles are in degrees.", "free_energies": "A free energy adds to each method's energy the zero-point and thermal terms of a rigid rotor and harmonic oscillator, with Grimme's free-rotor entropy for soft modes, at 1 mol/L. Each state is the lowest arrangement that was found for it, with no symmetry number or entropy of conformers, so values are for one bond. Changes of conformer and of hydrogen bonds, the moves of protons away from an intermediate's centre or within the reactants' and products' complexes, and a metal's uptake of water are all taken to be fast.", "barriers_and_rates": "The barrier is the largest rise in free energy along the path, from the separate reactants, their complex, or any intermediate that is reached before that rise's top. B3LYP-D4, with estimated thermal terms, judges which minima off the path are so reached. But where such a minimum seemed deep enough to raise the barrier, and its way in lay within about 30 kJ/mol of that top, ωB97M-V at 25 °C settles it for all methods. Every method's barrier is along the path that is lowest by ωB97M-V, which needn't be its own lowest. Rates are Eyring's, with no tunnelling or recrossing. The continuum is that of pure water at 25 °C at every temperature, which is a rough stand-in for a hot or concentrated bath, and its own entropy is counted in the energy. Bringing molecules together costs a gas's entropy here, so a barrier from the separate reactants probably grows too fast with temperature, by roughly 15 kJ/mol in 100 K, and these rates give no reliable activation energy."}, "known_errors": "These calculations missed their check against measurements, in every method. On 31 measured rates of molecules in water, ωB97M-V's barriers are 13 kJ/mol (17%) off on average, which is over a hundredfold in rate. It orders 49 of 53 clearly different pairs of molecules' rates rightly, but its differences are about as far off as the measured ones are large. Against 19 etch rates of Si, Ge and their compounds, each taken as one site's barrier, it's 27 kJ/mol (30%) off, and orders only 16 of 21 clear pairs rightly, so it doesn't predict selectivities. Its 22 activation energies are 30 kJ/mol (51%) too low on average. No molecule tested an oxidation, fluoride's attack on Si, or any bond of Si or Ge but Si–O, and nothing tested HfO₂, ZrO₂, a low-k film or any III–V compound but AlN. For Si–Si and Si–H bonds, ωB97M-V's barriers are 4 kJ/mol (5%) off on average against five etch rates of silicon, in baths with no oxidant. In our own tests, three new searches in place of the one, with an earlier and less thorough way of following them up, moved 102 barriers by 4 kJ/mol (6%) on average, 13 of them by over 10, and by at most 26. Converging and vibrating the structures again in a triple-zeta basis on every atom moved 21 smaller cases' barriers by 1.2 kJ/mol (1.4%) on average, and by at most 4. The forces leave out the grid's response. Adding it, on a finer grid, moved 34 structures' free energies by 0.3 kJ/mol on average (0.4% of a typical barrier), and by at most 3.", "separate_reactants": {"about": "The zero of every level is the cluster alone at 1 mol/L, and the etchant together with its waters at 1 mol/L, each in the continuum. That leaves out the coming together of Cl⁻, H₃O⁺ and HF from a dilute bath, whose free energy is +45 kJ/mol by ωB97M-V at 1 mol/L, from three waters round each.", "cluster": {"centre": "Si2", "centre's_charge": 1.56, "centre's_neighbours": [{"atoms": "Si2–Si5", "group": "SiH₃, which leaves", "length_ang": 2.341, "bond_order": 0.9, "charge": 0.3}, {"atoms": "Si2–O1", "group": "OH", "length_ang": 1.649, "bond_order": 0.74, "charge": -0.91, "hydrogen_bonds_accepted": 0, "angle_from_the_leaving_atom": 114}, {"atoms": "Si2–O3", "group": "OH", "length_ang": 1.648, "bond_order": 0.76, "charge": -0.91, "hydrogen_bonds_accepted": 0, "angle_from_the_leaving_atom": 105}, {"atoms": "Si2–O4", "group": "OH", "length_ang": 1.649, "bond_order": 0.74, "charge": -0.91, "hydrogen_bonds_accepted": 0, "angle_from_the_leaving_atom": 114}], "highest_filled_eV": -10.131, "lowest_empty_eV": 0.69}, "etchant_with_its_waters": {"molecules": "Cl⁻ + HF + H₃O⁺ + 2 H₂O", "highest_filled_eV": -9.801, "imaginary_modes_counted_as_real_per_cm": ["38i"]}}, "mechanism": "associative: the centre takes a new group, and the bond breaks afterwards", "lowest_path_found": [{"point": "the reactants' complex", "molecules": "Si₂H₆O₃ + HF + Cl⁻ + H₃O⁺ + 2 H₂O", "free_energy_at_25_C_kJ_per_mol": {"ωB97M-V": 17.2, "PBE0-D3(BJ)": 12.5, "r²SCAN-D4": 12.4, "LC-ωPBE-D3(BJ)": 18.8, "CCSD(T)": 16.0, "ωB97M-V in C-PCM": 15.2}, "energy_without_thermal_terms_by_ωB97M-V_kJ_per_mol": -47.6, "centre": "Si2", "centre's_charge": 1.55, "centre's_neighbours": [{"atoms": "Si2–Si5", "group": "SiH₃, which leaves", "length_ang": 2.339, "bond_order": 0.91, "charge": 0.32}, {"atoms": "Si2–O1", "group": "OH", "length_ang": 1.645, "bond_order": 0.74, "charge": -0.89, "hydrogen_bonds_accepted": 1, "angle_from_the_leaving_atom": 114}, {"atoms": "Si2–O3", "group": "OH", "length_ang": 1.64, "bond_order": 0.78, "charge": -0.9, "hydrogen_bonds_accepted": 0, "angle_from_the_leaving_atom": 108}, {"atoms": "Si2–O4", "group": "OH", "length_ang": 1.665, "bond_order": 0.69, "charge": -0.88, "hydrogen_bonds_accepted": 1, "angle_from_the_leaving_atom": 112}]}, {"point": "saddle 1", "what": "Between the two ends of its descents, Si2–F6 forms and H22 moves from F6 to O9.", "unstable_mode_per_cm": "198i", "that_mode_mostly_changes": ["Si2–F6", "F6–H22", "O9–H22"], "free_energy_at_25_C_kJ_per_mol": {"ωB97M-V": 59.7, "PBE0-D3(BJ)": 65.5, "r²SCAN-D4": 59.7, "LC-ωPBE-D3(BJ)": 68.5, "CCSD(T)": 64.6, "ωB97M-V in C-PCM": 64.7}, "energy_without_thermal_terms_by_ωB97M-V_kJ_per_mol": -14.2, "centre": "Si2", "centre's_charge": 1.51, "centre's_neighbours": [{"atoms": "Si2–Si5", "group": "SiH₃, which leaves", "length_ang": 2.329, "bond_order": 0.91, "charge": 0.35}, {"atoms": "Si2–O1", "group": "OH", "length_ang": 1.685, "bond_order": 0.7, "charge": -0.93, "hydrogen_bonds_accepted": 0, "angle_from_the_leaving_atom": 100}, {"atoms": "Si2–O3", "group": "OH", "length_ang": 1.691, "bond_order": 0.66, "charge": -0.85, "hydrogen_bonds_accepted": 1, "angle_from_the_leaving_atom": 119}, {"atoms": "Si2–O4", "group": "OH", "length_ang": 1.678, "bond_order": 0.7, "charge": -0.87, "hydrogen_bonds_accepted": 1, "angle_from_the_leaving_atom": 120}, {"atoms": "Si2–F6", "group": "F", "length_ang": 2.211, "bond_order": 0.19, "charge": -0.6, "hydrogen_bonds_accepted": 1, "angle_from_the_leaving_atom": 75}], "other_changing_bonds": [{"atoms": "F6–H22", "length_ang": 1.226, "bond_order": 0.33}, {"atoms": "O9–H22", "length_ang": 1.133, "bond_order": 0.49}]}, {"point": "intermediate 1", "what": "an adduct", "molecules": "Si₂H₆O₃F⁻ + Cl⁻ + 2 H₃O⁺ + H₂O", "free_energy_at_25_C_kJ_per_mol": {"ωB97M-V": 44.9, "PBE0-D3(BJ)": 45.3, "r²SCAN-D4": 39.3, "LC-ωPBE-D3(BJ)": 48.4, "CCSD(T)": 48.2, "ωB97M-V in C-PCM": 48.3}, "energy_without_thermal_terms_by_ωB97M-V_kJ_per_mol": -29.6, "centre": "Si2", "centre's_charge": 1.56, "centre's_neighbours": [{"atoms": "Si2–Si5", "group": "SiH₃, which leaves", "length_ang": 2.355, "bond_order": 0.88, "charge": 0.28}, {"atoms": "Si2–O1", "group": "OH", "length_ang": 1.753, "bond_order": 0.56, "charge": -0.9, "hydrogen_bonds_accepted": 1, "angle_from_the_leaving_atom": 97}, {"atoms": "Si2–O3", "group": "OH", "length_ang": 1.703, "bond_order": 0.66, "charge": -0.84, "hydrogen_bonds_accepted": 1, "angle_from_the_leaving_atom": 123}, {"atoms": "Si2–O4", "group": "OH", "length_ang": 1.721, "bond_order": 0.61, "charge": -0.81, "hydrogen_bonds_accepted": 1, "angle_from_the_leaving_atom": 121}, {"atoms": "Si2–F6", "group": "F", "length_ang": 1.764, "bond_order": 0.45, "charge": -0.66, "hydrogen_bonds_accepted": 0, "angle_from_the_leaving_atom": 87}]}, {"point": "saddle 2", "what": "Between the two ends of its descents, Si2–Si5 breaks, H11 moves from O1 to Si5 and H18 moves from O10 to O1.", "unstable_mode_per_cm": "90i", "that_mode_mostly_changes": ["Si5–H11", "Si2–Si5"], "free_energy_at_25_C_kJ_per_mol": {"ωB97M-V": 89.3, "PBE0-D3(BJ)": 95.7, "r²SCAN-D4": 92.6, "LC-ωPBE-D3(BJ)": 114.6, "CCSD(T)": 93.9, "ωB97M-V in C-PCM": 107.0}, "energy_without_thermal_terms_by_ωB97M-V_kJ_per_mol": 18.0, "centre": "Si2", "centre's_charge": 1.97, "centre's_neighbours": [{"atoms": "Si2–Si5", "group": "SiH₃, which leaves", "length_ang": 3.356, "bond_order": 0.14, "charge": -0.29}, {"atoms": "Si2–O1", "group": "OH", "length_ang": 1.649, "bond_order": 0.7, "charge": -0.87, "hydrogen_bonds_accepted": 1, "angle_from_the_leaving_atom": 76}, {"atoms": "Si2–O3", "group": "OH", "length_ang": 1.649, "bond_order": 0.71, "charge": -0.86, "hydrogen_bonds_accepted": 1, "angle_from_the_leaving_atom": 76}, {"atoms": "Si2–O4", "group": "OH", "length_ang": 1.622, "bond_order": 0.79, "charge": -0.89, "hydrogen_bonds_accepted": 0, "angle_from_the_leaving_atom": 83}, {"atoms": "Si2–F6", "group": "F", "length_ang": 1.61, "bond_order": 0.61, "charge": -0.58, "hydrogen_bonds_accepted": 0, "angle_from_the_leaving_atom": 174}], "other_changing_bonds": [{"atoms": "Si5–H11", "length_ang": 2.571, "bond_order": 0.08}]}, {"point": "the products' complex", "molecules": "SiH₃O₃F + SiH₄ + Cl⁻ + H₃O⁺ + 2 H₂O", "free_energy_at_25_C_kJ_per_mol": {"ωB97M-V": -121.7, "PBE0-D3(BJ)": -99.5, "r²SCAN-D4": -111.9, "LC-ωPBE-D3(BJ)": -103.8, "CCSD(T)": -124.3, "ωB97M-V in C-PCM": -123.5}, "energy_without_thermal_terms_by_ωB97M-V_kJ_per_mol": -178.1, "centre": "Si2", "centre's_charge": 2.0, "centre's_neighbours": [{"atoms": "Si2–Si5", "group": "SiH₄, which leaves", "length_ang": 4.292, "bond_order": 0, "charge": 0.57}, {"atoms": "Si2–O1", "group": "OH", "length_ang": 1.613, "bond_order": 0.79, "charge": -0.92, "hydrogen_bonds_accepted": 0}, {"atoms": "Si2–O3", "group": "OH", "length_ang": 1.643, "bond_order": 0.72, "charge": -0.89, "hydrogen_bonds_accepted": 1}, {"atoms": "Si2–O4", "group": "OH", "length_ang": 1.609, "bond_order": 0.8, "charge": -0.93, "hydrogen_bonds_accepted": 0}, {"atoms": "Si2–F6", "group": "F", "length_ang": 1.608, "bond_order": 0.62, "charge": -0.59, "hydrogen_bonds_accepted": 0}], "imaginary_modes_counted_as_real_per_cm": ["2i"]}], "barrier": {"at_25_C_kJ_per_mol": {"ωB97M-V": 89.3, "PBE0-D3(BJ)": 95.7, "r²SCAN-D4": 92.6, "LC-ωPBE-D3(BJ)": 114.6, "CCSD(T)": 93.9, "ωB97M-V in C-PCM": 107.0}, "range_over_the_methods_kJ_per_mol": 25.3, "that_range_as_percent_of_ωB97M-V's_barrier": 28, "by_ωB97M-V_it_runs": "from the separate reactants to saddle 2", "its_parts_by_ωB97M-V_kJ_per_mol": {"energy_in_a_vacuum": 46.6, "the_continuum": -28.6, "zero_point_energy": 17.6, "thermal_enthalpy": -0.9, "minus_T_times_entropy": 54.8}, "the_same_rise_by_the_structures'_B3LYP-D4_kJ_per_mol": 107.6}, "rates": [{"celsius": 25, "barrier_by_ωB97M-V_kJ_per_mol": 89.3, "log10_of_the_rate_per_second_with_1_mol_per_L_of_etchant_with_its_parts_together": {"ωB97M-V": -2.9, "PBE0-D3(BJ)": -4.0, "r²SCAN-D4": -3.4, "LC-ωPBE-D3(BJ)": -7.3, "CCSD(T)": -3.7, "ωB97M-V in C-PCM": -6.0}}, {"celsius": 80, "barrier_by_ωB97M-V_kJ_per_mol": 99.7, "log10_of_the_rate_per_second_with_1_mol_per_L_of_etchant_with_its_parts_together": {"ωB97M-V": -1.9, "PBE0-D3(BJ)": -2.8, "r²SCAN-D4": -2.4, "LC-ωPBE-D3(BJ)": -5.6, "CCSD(T)": -2.5, "ωB97M-V in C-PCM": -4.5}}], "other_minima": [{"point": "intermediate 2", "what": "an adduct", "molecules": "Si₂H₇O₃F + Cl⁻ + H₃O⁺ + 2 H₂O", "free_energy_at_25_C_kJ_per_mol": {"ωB97M-V": 11.3, "PBE0-D3(BJ)": 18.9, "r²SCAN-D4": 16.2, "LC-ωPBE-D3(BJ)": 18.1, "CCSD(T)": 10.3, "ωB97M-V in C-PCM": 8.5}, "energy_without_thermal_terms_by_ωB97M-V_kJ_per_mol": -64.0, "centre": "Si2", "centre's_charge": 1.56, "centre's_neighbours": [{"atoms": "Si2–Si5", "group": "SiH₃, which leaves", "length_ang": 2.346, "bond_order": 0.89, "charge": 0.29}, {"atoms": "Si2–O1", "group": "OH₂", "length_ang": 1.937, "bond_order": 0.37, "charge": -0.71, "hydrogen_bonds_accepted": 0, "angle_from_the_leaving_atom": 91}, {"atoms": "Si2–O3", "group": "OH", "length_ang": 1.694, "bond_order": 0.66, "charge": -0.85, "hydrogen_bonds_accepted": 1, "angle_from_the_leaving_atom": 120}, {"atoms": "Si2–O4", "group": "OH", "length_ang": 1.666, "bond_order": 0.73, "charge": -0.91, "hydrogen_bonds_accepted": 0, "angle_from_the_leaving_atom": 123}, {"atoms": "Si2–F6", "group": "F", "length_ang": 1.715, "bond_order": 0.5, "charge": -0.64, "hydrogen_bonds_accepted": 0, "angle_from_the_leaving_atom": 91}]}], "net_reaction": {"about": "That bond's reaction with the neutral reagent, between separate molecules in the continuum with no explicit water, each at 1 mol/L but for water, which is pure. Against eight measured equilibria, ωB97M-V's net reactions are 28 kJ/mol (109%) too favourable for the four in which HF replaces a borate's OH, and 6 (47%) off on average for the rest. Against the NBS tables (Wagman et al., J. Phys. Chem. Ref. Data 11, Suppl. 2, 1982), ωB97M-V in SMD hydrates a lone HF 14 kJ/mol (43%) too weakly, and a water 4 kJ/mol (16%) too strongly, which by itself makes the side with HF too high.", "smiles": "F + O[Si](O)(O)[SiH3] >> O[Si](O)(O)F + [SiH4]", "free_energy_at_25_C_kJ_per_mol": {"ωB97M-V": -163.8, "PBE0-D3(BJ)": -142.8, "r²SCAN-D4": -160.7, "LC-ωPBE-D3(BJ)": -148.9, "CCSD(T)": -160.9, "ωB97M-V in C-PCM": -165.5}, "energy_without_thermal_terms_by_ωB97M-V_kJ_per_mol": -155.5}, "other_saddles_or_held_points": {"about": "These are the structures' own B3LYP-D4 energies, with no thermal terms, above the reactants' complex. None is on the paths above.", "list": [{"between": ["the reactants' complex", "intermediate 2"], "is_a_saddle": true, "energy_kJ_per_mol": 54.6, "changing_bonds_ang": ["Si–F 2.34", "F–H 1.16", "O–H 1.19"]}, {"between": ["the reactants' complex", "an adduct"], "is_a_saddle": false, "energy_kJ_per_mol": 69.1, "changing_bonds_ang": ["Si–O 3.37"]}, {"between": ["the products' complex", "intermediate 2"], "is_a_saddle": true, "energy_kJ_per_mol": 104.1, "changing_bonds_ang": ["Si–Si 3.16", "O–H 1.52", "O–H 1.56", "Si–H 2.59", "O–H 1.02", "O–H 1.03"]}]}, "starts_in_the_search": 8332, "series": ["Si–SiH₃, with OH or SiH₃ on the centre, in which what changes is the number of SiH₃ groups on the centre", "Si–SiH₃, with H or OH on the centre, in which what changes is the number of OH groups on the centre", "Si–SiH₃, with OH or F on the centre, in which what changes is the number of F groups on the centre", "M(OH)₃–M′H₃, in which what changes is the elements M and M′", "Si(OH)₃ bound to a larger piece of Si or SiGe, in which what changes is the group that leaves", "Si(OH)₃ bound to a substituted Si, in which what changes is the group that leaves", "Si(OH)₃ bound to a dopant, in which what changes is the group that leaves", "Si(OH)₃–SiH₃ with each etchant"], "structures_ang": {"the separate cluster": ["O -1.732 -1.015 0.006", "Si -0.203 -0.495 -0.323", "O 0.936 -1.598 0.124", "O -0.298 -0.325 -1.960", "Si 0.374 1.481 0.791", "H -1.951 -1.254 0.920", "H 0.886 -2.505 -0.220", "H 0.492 -0.037 -2.441", "H 0.319 1.281 2.263", "H -0.574 2.564 0.421", "H 1.750 1.904 0.418"], "the reactants' complex": ["O 0.706 -0.691 0.687", "Si 1.361 -0.941 -0.801", "O 2.950 -0.544 -0.723", "O 0.531 0.094 -1.806", "Si 1.224 -3.163 -1.520", "F -1.979 2.977 -0.128", "Cl -2.332 -0.944 1.223", "O -1.559 1.871 2.119", "O -1.991 0.913 -1.260", "O 0.931 1.569 2.209", "H 1.004 0.725 1.698", "H -1.737 2.402 1.272", "H -2.216 0.256 -0.551", "H 1.691 -3.278 -2.926", "H -0.190 -3.613 -1.444", "H 2.059 -4.037 -0.656", "H 0.752 0.111 -2.751", "H 3.218 0.358 -0.485", "H -0.513 1.788 2.214", "H -1.887 0.940 1.926", "H -1.977 2.014 -0.704", "H -1.065 0.672 -1.531", "H -0.259 -0.854 0.845", "H 1.277 1.375 3.095"], "saddle 1": ["O -1.951 1.976 1.506", "Si -1.017 1.238 0.313", "O -1.548 -0.363 0.414", "O 0.533 1.355 0.944", "Si -1.621 2.532 -1.528", "F 0.104 0.381 -1.389", "Cl 0.636 -3.805 -1.606", "O 0.013 -2.344 0.911", "O 1.957 -1.077 -1.459", "O 2.095 -0.848 1.193", "H -1.898 1.631 2.412", "H -2.341 -0.476 0.964", "H 0.590 1.917 1.734", "H -2.256 1.695 -2.578", "H -2.593 3.597 -1.156", "H -0.429 3.202 -2.110", "H 1.627 0.027 1.212", "H 0.177 -2.890 0.066", "H 0.887 -1.863 1.128", "H -0.643 -1.590 0.676", "H 1.588 -2.001 -1.599", "H 1.068 -0.375 -1.442", "H 2.741 -0.857 1.916", "H 2.281 -1.061 -0.519"], "intermediate 1": ["O 0.678 0.468 -0.972", "Si -0.762 1.143 -0.235", "O -1.584 -0.306 -0.590", "O 0.016 1.194 1.299", "Si -0.883 3.061 -1.596", "F -2.226 1.738 0.548", "Cl -0.015 -2.895 2.737", "O -0.612 -2.646 -0.197", "O 1.574 -2.007 -1.251", "O 1.609 -0.525 2.049", "H 1.408 1.096 -1.058", "H -2.512 -0.285 -0.312", "H -0.539 1.512 2.030", "H -2.057 2.957 -2.511", "H -1.077 4.300 -0.792", "H 0.316 3.279 -2.456", "H 0.919 0.239 1.709", "H -0.463 -2.765 0.795", "H -1.054 -1.726 -0.330", "H 0.335 -2.515 -0.624", "H 2.183 -0.767 1.298", "H 1.335 -1.038 -1.155", "H 1.069 -1.359 2.294", "H 2.344 -2.152 -0.678"], "saddle 2": ["O 1.567 -0.131 0.505", "Si 1.226 0.486 -0.986", "O -0.331 0.996 -1.172", "O 2.373 1.394 -1.686", "Si 0.978 3.124 1.074", "F 1.211 -0.843 -1.894", "Cl -2.453 -0.813 2.255", "O -0.768 -2.887 -0.956", "O -2.255 -0.749 -0.705", "O 0.087 -2.103 1.401", "H 1.611 0.633 1.134", "H -0.551 1.842 -0.736", "H 2.621 2.206 -1.212", "H 0.577 3.331 2.524", "H -0.367 3.499 0.444", "H 1.685 4.448 0.840", "H -0.198 -2.548 0.538", "H 0.705 -1.346 1.124", "H -0.077 -2.723 -1.622", "H -1.126 -3.772 -1.142", "H -1.581 -0.028 -0.923", "H -2.398 -0.720 0.307", "H -0.757 -1.668 1.778", "H -1.782 -1.627 -0.890"], "the products' complex": ["O -0.949 0.047 1.397", "Si -1.969 -0.086 0.155", "O -2.279 1.354 -0.574", "O -1.605 -1.150 -0.996", "Si 0.797 -2.733 2.094", "F -3.341 -0.609 0.810", "Cl 1.152 -1.718 -2.147", "O 1.464 1.238 1.094", "O 1.595 1.129 -1.519", "O -0.449 2.339 -2.388", "H -0.074 0.499 1.300", "H -2.542 2.110 -0.025", "H -0.683 -1.322 -1.329", "H -0.279 -3.061 1.131", "H 0.207 -2.279 3.377", "H 1.607 -3.954 2.347", "H -0.667 2.067 -3.294", "H 1.680 -1.678 1.545", "H 1.559 2.125 1.480", "H 2.151 0.694 1.516", "H 1.474 0.140 -1.743", "H 1.577 1.206 -0.511", "H -1.188 2.008 -1.825", "H 0.763 1.633 -1.896"], "intermediate 2": ["O 0.073 -0.736 0.755", "Si 1.707 -0.402 -0.230", "O 0.813 0.667 -1.192", "O 2.263 0.193 1.224", "Si 1.859 -2.669 -0.812", "F 3.157 -0.052 -1.077", "Cl -2.324 -1.952 -0.693", "O -1.710 0.819 -1.594", "O -0.898 1.313 2.178", "O -2.488 2.404 0.220", "H -0.294 0.019 1.300", "H 1.329 1.088 -1.899", "H -1.333 1.036 3.001", "H 3.215 -3.171 -0.456", "H 1.703 -2.820 -2.285", "H 0.859 -3.549 -0.152", "H 3.166 0.541 1.182", "H -0.693 0.796 -1.463", "H -2.024 -0.114 -1.348", "H -2.084 1.470 -0.870", "H -0.178 1.903 2.458", "H -1.991 2.075 1.009", "H -0.698 -1.176 0.296", "H -3.428 2.319 0.446"]}, "run_times": ["search by a learned potential (OrbMol-v2) plus a model of solvation (24 atoms): 873 s on 32 vCPUs (AMD EPYC).", "convergence of saddles, with the descents to their ends, by B3LYP-D4 in C-PCM water, in PySCF, 11 runs (24 atoms): 57 to 1,816 s each on 8 vCPUs (AMD EPYC, Intel Xeon).", "relaxation of the lowest candidates by B3LYP-D4 in C-PCM water, in PySCF, 5 runs (24 atoms): 169 to 435 s each on 8 vCPUs (AMD EPYC, Intel Xeon).", "vibrations by B3LYP-D4 in C-PCM water, in PySCF, 6 runs (24 atoms): 495 to 735 s each on 16 vCPUs (AMD EPYC, Intel Xeon).", "def2-TZVPD single points in PySCF, in four functionals in SMD water, and in ωB97M-V also in C-PCM and a vacuum, 16 runs (2 to 24 atoms): 11 to 743 s each on 4 vCPUs (AMD EPYC, Intel Xeon).", "search by a learned potential (OrbMol-v2) plus a model of solvation, 4 runs (11 to 13 atoms): 36 to 255 s each on 16 vCPUs (AMD EPYC, Intel Xeon).", "relaxation of the lowest candidates by B3LYP-D4 in C-PCM water, in PySCF, 10 runs (2 to 13 atoms): 12 to 258 s each on 4 vCPUs (AMD EPYC).", "vibrations by B3LYP-D4 in C-PCM water, in PySCF, 6 runs (2 to 13 atoms): 7 to 188 s each on 4 vCPUs (AMD EPYC).", "search by a learned potential (OrbMol-v2) plus a model of solvation, 3 runs (2 to 8 atoms): 11 to 142 s each on 4 vCPUs (AMD EPYC)."]}